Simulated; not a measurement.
{"formula": "YAuGeTe3", "space_group": "Cmcm", "property": "electric field gradients and quadrupole couplings", "method": {"name": "r²SCAN+rVV10", "program": "dft", "known_error": "These runs use's own PAW data, which differ from the ground state's."}, "notes": ["The gradients are for atoms at rest. Vzz is the tensor's principal value of largest size. A coupling is the size of eQVzz/h, for the isotope's tabulated quadrupole moment Q (Stone, IAEA, INDC(NDS)-0833, 2021). A site's number counts its element's sites in the structure's order.", "Spin–orbit coupling is left out, which can move the gradients at and beside Au and Te. In our tests it moved some heavy elements' by next to nothing, and Bi's in Bi₂Se₃ by over half."], "caution": "Some of these results are doubtful; see the notes after them.", "values": {"sites": {"Y": {"Vzz_1e21_V_per_m2": -3.12, "asymmetry": 0.84}, "Au": {"Vzz_1e21_V_per_m2": -2.87, "asymmetry": 0.63, "Vzz_axis": "along b", "isotope": "197Au", "quadrupole_coupling_size_MHz": 38.0, "highest_NQR_line_MHz": 20.2}, "Ge": {"Vzz_1e21_V_per_m2": 0.16, "asymmetry": 0.07, "isotope": "73Ge", "quadrupole_coupling_size_MHz": 0.777, "highest_NQR_line_MHz": 0.129}, "Te1": {"Vzz_1e21_V_per_m2": -30.2, "asymmetry": 0.2}, "Te2": {"Vzz_1e21_V_per_m2": 34.7, "asymmetry": 0.23}}}, "structure": {"cell": {"a": 4.121, "b": 14.761, "c": 11.288}, "sites": [["Y", "4a", 0, 0, 0], ["Au", "4c", 0, 0.4636, 0.25], ["Ge", "4c", 0, 0.8247, 0.25], ["Te", "4c", 0, 0.0899, 0.25], ["Te", "8f", 0, 0.3503, 0.0538]], "relaxed_in": "r²SCAN+rVV10", "starting_structure": "a calculated one from the Open Quantum Materials Database"}, "ground_state": {"method": "r²SCAN+rVV10", "program": "dft", "energy_above_hull_meV_per_atom": 124, "magnetic_order": "none"}, "notes_on_the_results": {"notes": ["By Löwdin's projections in the DFT code, Au's d orbitals hold 9.62 electrons, and dxy + dx²−y² − (dxz + dyz)/2 − dz² is +0.01, with z along the axis of Vzz. These counts move charge from anions to cations, so they compare only between sites with like neighbours, and to about 0.03 electron. A positive imbalance makes Vzz more positive, but uneven p orbitals, which aren't counted, often outweigh it.", "The gradient at Au is less sure than the known error says. Those of linear gold(I) were 11 to 38% too small, and those of square-planar gold(III) up to 1.9 mm/s off, most of all where the measured one is near zero.", "At Y, Ge, Te1 and Te2, a coarser mesh of k-points may change the gradient by up to a quarter, or by 0.04 × 10²¹ V/m² where it is small.", "Where the asymmetry is near 1, Vzz's sign and axis say little."]}, "run_times": {"this_property": ["r²SCAN+rVV10 single point with electric field gradients (12 atoms, 648 k-points): 63 s on 4 vCPUs (Intel Xeon).", "r²SCAN+rVV10 single point with electric field gradients on a coarser k-mesh as a check (12 atoms, 288 k-points): 4.5 min on 4 vCPUs (Intel Xeon).", "r²SCAN+rVV10 single point (12 atoms, 288 k-points): 23 s on 16 vCPUs (AMD EPYC).", "Together these used 29 vCPU-minutes."]}}